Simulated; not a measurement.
{"series": "Mg adatoms on faces of Ni", "what_changes": "the face", "about": "These values are gathered from the members' own records, and the series may have further members that aren't given here. A pair of members is compared in the methods that have both. The methods disagree on it if two put it in opposite orders, each by more than any stated margin, and it's otherwise too close to tell if one is within that margin. Signs are counted likewise. A percentage is null where the mean size is within the margin. Agreement between methods doesn't show that they're right.", "quantities": [{"quantity": "barrier for hopping, in the easiest direction, in eV", "methods_and_checks": ["Plane-wave PAW in the DFT code. Sites and paths were searched on a learned potential that was corrected to each member's first method, and were converged in every semilocal one, while any hybrid's values are single points. A barrier for hopping is the highest saddle on the lowest route that was found from the adatom's lowest site to a copy of it, less that site's energy. On flat faces, mostly of metals, r²SCAN+rVV10's barriers have a median error of 26% against 87 measurements, which misses our mark of 20%."], "members": [{"member": "Ni(100)", "RPBE": 0.321, "r²SCAN+rVV10": 0.355}, {"member": "Ni(111)", "RPBE": 0.033, "r²SCAN+rVV10": 0.043}], "agreement": {"margin": 0.02, "r²SCAN+rVV10 against RPBE": {"on_each_member's_sign": {"agree": 2, "disagree": 0}, "on_each_pair's_order": {"agree": 1, "disagree": 0}, "mean_difference": 0.022, "mean_absolute_difference_as_percent_of_the_mean_size": 12.4, "mean_absolute_difference_in_changes_between_members_as_percent_of_their_mean_size": 8.3}}}, {"quantity": "adsorption energy, in eV", "methods_and_checks": ["Plane-wave PAW in the DFT code. Sites and paths were searched on a learned potential that was corrected to each member's first method, and were converged in every semilocal one, while any hybrid's values are single points. An adsorption energy is from the clean slab and the free atom, and is negative where the atom binds. Against 26 measured adsorption energies of metal atoms, nearly all on metals, r²SCAN+rVV10's median error is 26% (0.53 eV; always guessing the measured median gives 15%), and it binds too strongly in 21. That misses our mark of 10%."], "members": [{"member": "Ni(100)", "RPBE": -1.946, "r²SCAN+rVV10": -2.679}, {"member": "Ni(111)", "RPBE": -1.813, "r²SCAN+rVV10": -2.439}], "agreement": {"margin": 0.02, "r²SCAN+rVV10 against RPBE": {"on_each_member's_sign": {"agree": 2, "disagree": 0}, "on_each_pair's_order": {"agree": 1, "disagree": 0}, "mean_difference": -0.679, "mean_absolute_difference_as_percent_of_the_mean_size": 36.2, "mean_absolute_difference_in_changes_between_members_as_percent_of_their_mean_size": 80.5}}}]}